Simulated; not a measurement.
{"material": "amorphous C₈₉H₁₁ at 3.221 g/cm³", "nominal_atomic_percent": {"C": 89.0, "H": 11.0}, "how_its_cells_were_made": "Learned potentials (NEPs) cooled 6 melts of about 109 atoms (starting temperature 4000 K) at 35 to 560 K/ps, at the stated density. Of several coolings of each, the amorphous one of lowest energy was annealed by the learned potential PET-MAD. The amorphous ones were 6 from NEP89. VASP, in r²SCAN+rVV10 without spin, then relaxed each glass's atoms at 0 K. Springs hindered gas molecules from forming while it was hot. The density is an input. So fast a quench leaves far more dangling bonds than a real film has, and the composition may really crystallise or unmix.", "cell": "Number 6 of 6. One cell's values scatter about the glass's.", "atoms_in_the_cell": {"C": 97, "H": 12}, "structure": {"method": "A learned potential's quench, last relaxed in r²SCAN+rVV10 by our DFT code.", "cubic_cell_side_angstrom": 8.466, "positions_angstrom": {"C": [[8.42, 3.43, 6.81], [2.52, 6.79, 1.56], [3.46, 4.21, 8.05], [8.23, 0.33, 1.23], [1.94, 2.13, 6.38], [6.31, 0.62, 2.58], [6.92, 6.51, 3.06], [3.15, 2.84, 1.61], [6.77, 2.75, 8.45], [0.36, 0.76, 8.37], [6.29, 4.25, 2.56], [3.01, 3.31, 4.4], [5.73, 7.26, 7.9], [5.21, 8.27, 5.73], [2.34, 6.9, 6.23], [1.84, 2.27, 4.88], [8.15, 4.35, 0.74], [8.27, 6.4, 5.41], [1.38, 5.26, 3.87], [7.31, 2.42, 7.11], [5.94, 7.53, 0.89], [4.18, 5.07, 5.35], [5.0, 1.23, 7.79], [0.86, 0.05, 5.32], [5.11, 2.0, 4.45], [7.5, 5.03, 5.01], [5.81, 7.02, 5.28], [4.66, 0.54, 4.54], [3.01, 4.3, 2.14], [8.01, 2.54, 2.24], [4.67, 4.82, 8.08], [3.56, 1.35, 8.14], [7.31, 5.12, 3.49], [7.79, 0.99, 7.2], [7.95, 7.6, 3.31], [4.53, 5.93, 3.21], [5.22, 5.81, 6.0], [8.08, 2.91, 0.8], [1.11, 2.69, 7.23], [4.67, 6.17, 7.48], [0.43, 7.3, 4.45], [0.06, 3.92, 5.41], [1.63, 0.75, 2.83], [0.89, 5.59, 7.56], [2.35, 5.28, 8.18], [1.17, 8.02, 7.98], [2.82, 6.99, 4.75], [6.73, 0.32, 1.15], [1.64, 7.56, 2.52], [6.97, 5.17, 7.37], [0.82, 2.18, 0.12], [2.55, 7.62, 0.28], [7.6, 0.6, 3.35], [3.79, 3.83, 5.57], [1.88, 0.84, 4.35], [3.21, 8.44, 4.33], [3.55, 5.72, 4.25], [6.4, 4.87, 6.04], [6.07, 4.37, 8.4], [6.69, 4.84, 1.21], [7.95, 0.46, 5.79], [0.26, 7.56, 1.99], [1.07, 5.96, 6.18], [4.24, 2.89, 3.65], [1.76, 8.22, 6.58], [0.11, 1.17, 2.39], [4.62, 7.89, 1.69], [0.17, 6.81, 8.16], [0.57, 5.18, 1.57], [3.36, 0.37, 0.86], [5.65, 6.88, 3.71], [8.28, 4.61, 7.72], [2.65, 4.58, 3.58], [7.25, 7.27, 5.96], [4.79, 4.42, 2.86], [0.37, 2.72, 4.51], [6.83, 6.35, 1.51], [2.11, 5.32, 1.26], [1.6, 6.76, 3.84], [3.58, 2.84, 0.19], [8.34, 6.48, 1.16], [0.44, 3.29, 3.1], [4.12, 2.11, 2.42], [5.27, 8.26, 3.15], [3.13, 6.56, 7.6], [6.42, 2.27, 4.24], [5.28, 8.45, 7.07], [0.27, 4.77, 3.0], [2.84, 1.32, 2.02], [5.58, 1.87, 2.02], [7.13, 6.75, 7.39], [2.76, 1.01, 6.83], [6.58, 2.81, 2.75], [7.63, 1.48, 4.61], [1.26, 4.8, 5.33], [5.97, 1.58, 0.53], [3.98, 6.6, 1.91]], "H": [[5.16, 2.01, 7.06], [1.42, 3.08, 2.71], [3.29, 8.27, 3.29], [6.03, 3.87, 5.97], [3.54, 0.91, 6.11], [6.57, 2.43, 6.34], [4.32, 5.93, 1.14], [2.11, 4.32, 5.73], [4.24, 3.12, 6.23], [4.63, 2.93, 0.34], [6.94, 0.46, 7.53], [1.62, 2.26, 0.81]]}}, "density": {"method": "It's an input.", "g_per_cm3": 3.22}, "pressure": {"method": "The static pressure at that density, in r²SCAN+rVV10 by our DFT code.", "known_error": "It was within 1.5 GPa of VASP's in 19 films. It depends on the quench, and isn't a prediction of a deposited film's stress.", "caution": "Some of these results are doubtful; see the notes after them.", "gpa": 16.6, "notes_on_the_results": {"caution": ["At this density the quenched network is strongly compressed, so the values below aren't those of a film that is free of stress."]}}, "thermal_conductivity": {"method": "Calculated by the harmonic theory of Allen and Feldman, in r²SCAN+rVV10 without spin, by our plane-wave PAW DFT code. That relaxed the cell's atoms again at its volume, to 0.003 eV/Å, and found its force constants by perturbation theory, at 500 eV and the k-point (¼, ¼, ¼). They were interpolated to 4×4×4 wavevectors, with the long-ranged forces of the Born charges. A mode's diffusivity sums its couplings to the others by the heat flux, and we gave that sum's delta function a Gaussian's standard deviation of 3.1 meV, which is four spacings of the lower half of the modes. The modes have Bose–Einstein statistics, and the structure is frozen at every temperature. Anharmonicity, the long free paths of sound waves, any electrons' heat and a film's interfaces are left out.", "known_error": "It failed its check, and can read far too low. For 17 films of silicon nitride, silicon and carbon at room temperature, it gave a median 0.7 of the measured value, and 0.4 to 1.0 for eight in ten. It told them apart no better than one constant does. Hydrogenated silicon came out at a third of the measured value, and a bulk diamond-like carbon at under a tenth. Three carbon films read 0.8 to 1.5 at room temperature, and 0.4 to 0.9 at 100 K.", "cautions": ["Some of these results are doubtful; see the notes after them."], "at_300_k_w_per_m_k": 2.4, "along_x_y_and_z_at_300_k_w_per_m_k": [2.17, 2.46, 2.58], "by_temperature_w_per_m_k": {"100 K": 0.477, "150 K": 0.972, "200 K": 1.49, "250 K": 1.98, "300 K": 2.4, "400 K": 3.06, "500 K": 3.5, "600 K": 3.8}, "notes_on_the_results": {"cautions": ["In this cell, halving or doubling the Gaussian changes the value at 300 K by 21%.", "In this cell, halving or doubling the Gaussian changes the value at 100 K by 57%."]}}, "dielectric_response": {"method": "Perturbation theory in r²SCAN+rVV10 by our DFT code, on a shifted 2×2×2 mesh, with the ions' part from the harmonic modes at Γ. One soft mode can dominate that part in a cell.", "known_error": "These weren't checked against measurements, and defect levels in a quenched cell's gap can inflate them. In 16 cells the electronic constant was a median 7% above that of a method in VASP, and the static one 11%.", "electronic_dielectric_constant": 6.19, "static_dielectric_constant": 6.28, "mean_born_charges_e": {"C": -0.01, "H": 0.08}}, "run_times": ["r²SCAN+rVV10 relaxation, perturbation theory with a field and Allen–Feldman sums in our DFT code (109 atoms): 362 s on 16 vCPUs (AMD EPYC)."]}